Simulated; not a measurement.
{"formula": "C12H14O5S", "space_group": "P-1", "property": "Bader charges", "method": {"name": "r²SCAN+rVV10, with Bader's analysis of the density", "program": "our DFT code", "known_error": "In our tests on over 100 crystals, our DFT code's and VASP's mean charges of an element differed by 0.01 e in the median, and by about 0.3 e at most, in perchlorates, where our DFT code's match a calculation with all the electrons."}, "notes": ["Sites are numbered by element in the order of the structure's list, and are given only where an element's atoms differ by 0.05 e or more.", "A Bader charge is not an oxidation state: in a salt it's usually smaller, and in an alloy it also counts how the atoms share the space.", "Our own script averages the atoms' charges, and gives any maximum of the density on a bond between two like atoms of a non-metal or metalloid to those atoms.", "The remaining notes are on the crystal's structure and ground state.", "In a crystal of molecules, the gap in r²SCAN+rVV10 was typically 35 to 45% narrower than by G₀W₀ in our tests."], "structure": {"cell": {"a": 5.754, "b": 8.79, "c": 12.142, "alpha": 94.97, "beta": 104.48, "gamma": 104.49}, "sites": [["C", "2i", 0.0253, 0.3988, 0.1106], ["C", "2i", 0.0284, 0.3249, 0.2233], ["C", "2i", 0.2012, 0.2168, 0.9809], ["C", "2i", 0.2405, 0.5489, 0.1805], ["C", "2i", 0.2253, 0.3183, 0.0881], ["C", "2i", 0.23, 0.9206, 0.3727], ["C", "2i", 0.243, 0.4751, 0.2935], ["C", "2i", 0.2297, 0.2436, 0.2027], ["C", "2i", 0.2542, 0.5613, 0.4058], ["C", "2i", 0.4008, 0.0805, 0.8768], ["C", "2i", 0.442, 0.467, 0.1599], ["C", "2i", 0.4439, 0.3925, 0.2723], ["H", "2i", 0.1342, 0.7311, 0.7493], ["H", "2i", 0.1425, 0.6016, 0.9551], ["H", "2i", 0.1215, 0.8937, 0.2823], ["H", "2i", 0.2422, 0.671, 0.171], ["H", "2i", 0.248, 0.0418, 0.41], ["H", "2i", 0.225, 0.1199, 0.2065], ["H", "2i", 0.2411, 0.4831, 0.4706], ["H", "2i", 0.2778, 0.966, 0.881], ["H", "2i", 0.3273, 0.1197, 0.7957], ["H", "2i", 0.4147, 0.9029, 0.3835], ["H", "2i", 0.3899, 0.6111, 0.6629], ["H", "2i", 0.424, 0.6605, 0.4385], ["H", "2i", 0.4095, 0.926, 0.1137], ["H", "2i", 0.3922, 0.4772, 0.8655], ["O", "2i", 0.0029, 0.1513, 0.9086], ["O", "2i", 0.0326, 0.6216, 0.387], ["O", "2i", 0.1857, 0.1925, 0.5733], ["O", "2i", 0.2146, 0.8158, 0.5669], ["O", "2i", 0.4193, 0.1958, 0.9732], ["S", "2i", 0.0658, 0.7946, 0.4494]], "relaxed_in": "r²SCAN+rVV10", "starting_structure": "a measured one from the Crystallography Open Database"}, "values": {"mean_charges_e": {"C": 0.17, "H": 0.08, "O": -1.28, "S": 3.25}, "charges_of_unlike_sites_e": {"C1": -0.02, "C2": -0.03, "C3": 1.61, "C4": -0.03, "C5": -0.01, "C6": -0.22, "C7": 0.03, "C8": -0.02, "C9": 0.38, "C10": 0.4, "C11": -0.01, "C12": -0.02, "H1": 0.07, "H2": 0.06, "H3": 0.13, "H4": 0.07, "H5": 0.12, "H6": 0.07, "H7": 0.06, "H8": 0.06, "H9": 0.06, "H10": 0.11, "H11": 0.07, "H12": 0.08, "H13": 0.1, "H14": 0.05, "O1": -1.25, "O2": -1.22, "O3": -1.39, "O4": -1.38, "O5": -1.15}, "mean_basin_volumes_Å3": {"C": 8.8, "H": 6.2, "O": 16.7, "S": 5.3}}, "ground_state": {"method": "r²SCAN+rVV10", "program": "our DFT code", "energy_above_hull_meV_per_atom": 373, "magnetic_order": "none"}, "run_times": {"this_property": ["Our DFT code, r²SCAN+rVV10 single point with Bader charges (64 atoms, 84 k-points): 61 s on 16 vCPUs (Intel Xeon)."]}}